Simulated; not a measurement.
{"material": "amorphous Lu₀.₆Y₀.₄O₁.₂₉N₀.₁₄ on 4H-SiC", "family": "amorphous insulators on GaN and silicon carbide", "design": {"channel": "4H-SiC", "host": "Lu", "guest": "Y", "share": 0.4, "nitrogen": 0.1}, "what": "one cell of amorphous Lu₀.₆Y₀.₄O₁.₂₉N₀.₁₄", "formula": "Lu24Y16N6O51", "method": "Quenched from the melt with the learned potential PET-MAD, which also gave the vibrations, and relaxed with its cell in r²SCAN (our DFT code). The gap with vibrations is from one snapshot, so its difference from the gap at rest is noisy. A gap is at Γ. It passes over one filled level for every 20 anions, and up to as many empty ones that are spread over fewer than ten atoms. The optical permittivity is from r²SCAN in VASP.", "check_against_measurements": {"summary": "Barriers for holes were compared with 18 photoemission values from three groups, mostly of simple oxides on GaN. A change of insulator within one group's values was 0.63 eV off, against 1.03 eV for predicting no change, but among the metal oxides alone it was hardly better than predicting no change. Barriers for electrons failed the same check (1.6 eV off, no better than no change), and oxynitrides, the interface's own dipole and the other properties are unchecked.", "properties": {"barrier for holes": {"bar": "missed, with an error in a change of 0.63 eV, where 0.5 was allowed and predicting no change gives 1.03", "least_change_taken_as_resolved": "0.65 eV"}}, "failed": {"barrier for electrons": "an error in a change of 1.63 eV, against a bar of 0.50 and 1.60 for predicting no change"}}, "known_limit": "Against 12 measured cases on GaN and SiC, ten of this method's conduction edges were within about 0.8 eV, as often high as low. MgO's was about 3 eV too low, and that of an oxide of Al and Ti 1.5 eV too high. So a change in the barrier for electrons between insulators was no better than predicting none.", "caveats": ["By our own rule, a cell is partly crystallised if its cations' strongest Bragg peak is over half a perfect crystal's. Glassy ones have 0.15 to 0.4 of it, and some lie between.", "The hybrid's gaps of these glasses can miss those of real films by about 2 eV either way. Silica's is 9.9 eV against a measured 8.9 (Afanas'ev and Stesmans, 2000), and MgO's barriers on GaN are 2.3 eV for holes and 0.1 for electrons, against a measured 1.2 and 2.8 (Supardan and colleagues, 2019)."], "quench_ps": 13.8, "partly_crystallised": true, "density_g_cm3": 7.638, "optical_permittivity_zz": 3.951, "gap_ev": {"r2scan": 3.2, "hse06": 4.059, "dielectric_dependent_pbe0": 4.809, "dielectric_dependent_pbe0_with_vibrations": 4.681}, "cations": {"Lu": {"anions_around": 6.125, "median_bond_angstrom": 2.236}, "Y": {"anions_around": 5.812, "median_bond_angstrom": 2.274}}, "largest_force_left_ev_angstrom": 0.029, "structure_from_learned_potential": {"lattice_angstrom": [[11.234, 0.0, 0.0], [0.0, 11.234, 0.0], [0.0, 0.0, 11.234]], "sites_fractional": [["Lu", 0.1909, 0.8578, 0.6581], ["O", 0.9377, 0.3164, 0.4245], ["N", 0.7661, 0.6028, 0.2146], ["Y", 0.946, 0.0315, 0.0714], ["Lu", 0.8715, 0.3874, 0.6539], ["Lu", 0.5199, 0.2005, 0.3237], ["Y", 0.4547, 0.6379, 0.5619], ["Lu", 0.9039, 0.4886, 0.3409], ["O", 0.5163, 0.2217, 0.7731], ["O", 0.8012, 0.8839, 0.0977], ["O", 0.0042, 0.9412, 0.9101], ["Lu", 0.1394, 0.5468, 0.1221], ["O", 0.9226, 0.371, 0.1818], ["Y", 0.0034, 0.1033, 0.7441], ["O", 0.8078, 0.8422, 0.379], ["Y", 0.3718, 0.7416, 0.1731], ["Lu", 0.207, 0.9888, 0.2449], ["O", 0.5047, 0.6229, 0.0791], ["Lu", 0.5736, 0.1371, 0.6168], ["Y", 0.1874, 0.2629, 0.0228], ["O", 0.3007, 0.915, 0.0921], ["O", 0.1986, 0.3099, 0.4292], ["Y", 0.4466, 0.913, 0.4357], ["O", 0.1912, 0.3731, 0.1958], ["Y", 0.865, 0.4931, 0.0146], ["Lu", 0.0688, 0.2556, 0.2962], ["O", 0.1335, 0.1616, 0.8694], ["O", 0.1064, 0.1316, 0.1426], ["Y", 0.1572, 0.4128, 0.5979], ["Lu", 0.6502, 0.3095, 0.8848], ["Lu", 0.8146, 0.1792, 0.4511], ["O", 0.546, 0.5573, 0.3804], ["Y", 0.7431, 0.8844, 0.5821], ["O", 0.2938, 0.9151, 0.8216], ["Lu", 0.9169, 0.741, 0.1741], ["Lu", 0.4274, 0.3809, 0.6958], ["O", 0.3696, 0.0786, 0.339], ["Lu", 0.1214, 0.5704, 0.8554], ["O", 0.6346, 0.057, 0.4297], ["N", 0.8072, 0.7368, 0.6978], ["Lu", 0.1787, 0.8398, 0.9584], ["O", 0.5728, 0.5001, 0.634], ["O", 0.5303, 0.4474, 0.8613], ["O", 0.6066, 0.1137, 0.169], ["O", 0.0138, 0.5103, 0.7085], ["Y", 0.6402, 0.7681, 0.0524], ["Lu", 0.7035, 0.9704, 0.26], ["O", 0.8816, 0.0318, 0.56], ["O", 0.7272, 0.2702, 0.5951], ["N", 0.0538, 0.868, 0.2374], ["O", 0.5332, 0.8937, 0.9455], ["O", 0.0834, 0.7467, 0.7712], ["Y", 0.4594, 0.0289, 0.0589], ["O", 0.4541, 0.3547, 0.2413], ["Lu", 0.7787, 0.2441, 0.1591], ["Lu", 0.3168, 0.432, 0.3426], ["O", 0.5083, 0.6944, 0.766], ["N", 0.9875, 0.66, 0.0067], ["O", 0.272, 0.6006, 0.2645], ["O", 0.8636, 0.0945, 0.2736], ["N", 0.2517, 0.6645, 0.0008], ["O", 0.0642, 0.8127, 0.5128], ["O", 0.694, 0.3073, 0.3291], ["O", 0.2797, 0.2634, 0.6677], ["O", 0.4906, 0.2796, 0.503], ["Lu", 0.4782, 0.8809, 0.7563], ["O", 0.0734, 0.5554, 0.4727], ["Lu", 0.6371, 0.4146, 0.4823], ["Lu", 0.6658, 0.7068, 0.3513], ["O", 0.7447, 0.6542, 0.936], ["Lu", 0.1456, 0.7083, 0.3671], ["N", 0.56, 0.8344, 0.2396], ["Lu", 0.6808, 0.5974, 0.7657], ["O", 0.1128, 0.0831, 0.3885], ["O", 0.8098, 0.5219, 0.5138], ["O", 0.0802, 0.4293, 0.9765], ["Y", 0.9624, 0.6603, 0.5993], ["O", 0.3515, 0.7997, 0.5877], ["O", 0.6918, 0.3782, 0.0573], ["Y", 0.2614, 0.144, 0.5088], ["O", 0.4087, 0.0341, 0.607], ["O", 0.0086, 0.2688, 0.6596], ["O", 0.5842, 0.7858, 0.5093], ["Y", 0.411, 0.5915, 0.9024], ["O", 0.7845, 0.4274, 0.8203], ["O", 0.0241, 0.6099, 0.2571], ["Lu", 0.2989, 0.1184, 0.7924], ["O", 0.1574, 0.0403, 0.6503], ["O", 0.3569, 0.1654, 0.9747], ["Lu", 0.9779, 0.9485, 0.4039], ["O", 0.6323, 0.9777, 0.7027], ["O", 0.3326, 0.4912, 0.5322], ["Y", 0.5908, 0.4831, 0.1856], ["O", 0.2841, 0.4999, 0.7772], ["O", 0.831, 0.1649, 0.9951], ["Y", 0.8978, 0.7782, 0.8734], ["O", 0.2968, 0.8352, 0.3373]]}, "structure_after_r2scan": {"lattice_angstrom": [[11.214, -0.263, -0.392], [-0.263, 11.203, 0.291], [-0.392, 0.291, 11.313]], "sites_fractional": [["Lu", 0.197, 0.8583, 0.6545], ["O", 0.9718, 0.3225, 0.419], ["N", 0.7664, 0.6155, 0.2281], ["Y", 0.9292, 0.0424, 0.0516], ["Lu", 0.8606, 0.3909, 0.6783], ["Lu", 0.5238, 0.1997, 0.321], ["Y", 0.4506, 0.6401, 0.5609], ["Lu", 0.9028, 0.489, 0.3414], ["O", 0.51, 0.2203, 0.7724], ["O", 0.8015, 0.8975, 0.112], ["O", 0.9762, 0.9545, 0.8943], ["Lu", 0.1408, 0.5428, 0.1227], ["O", 0.9281, 0.3755, 0.1813], ["Y", 0.0085, 0.0874, 0.731], ["O", 0.8017, 0.8486, 0.3957], ["Y", 0.3772, 0.7384, 0.1781], ["Lu", 0.2058, 0.9864, 0.239], ["O", 0.5093, 0.6265, 0.0878], ["Lu", 0.5738, 0.1403, 0.6222], ["Y", 0.1948, 0.2649, 0.0132], ["O", 0.2944, 0.91, 0.0926], ["O", 0.2083, 0.3113, 0.4149], ["Y", 0.4477, 0.9185, 0.4407], ["O", 0.2032, 0.3687, 0.1835], ["Y", 0.8726, 0.4891, 0.0129], ["Lu", 0.0737, 0.2546, 0.2805], ["O", 0.1373, 0.1649, 0.8592], ["O", 0.1002, 0.1312, 0.1278], ["Y", 0.1292, 0.3969, 0.5635], ["Lu", 0.6445, 0.3021, 0.9028], ["Lu", 0.8422, 0.1935, 0.4762], ["O", 0.5334, 0.5554, 0.3785], ["Y", 0.7393, 0.8859, 0.582], ["O", 0.2963, 0.9155, 0.8224], ["Lu", 0.9211, 0.7398, 0.1631], ["Lu", 0.4133, 0.388, 0.7048], ["O", 0.3707, 0.0781, 0.3324], ["Lu", 0.1258, 0.5611, 0.8493], ["O", 0.6314, 0.0545, 0.437], ["N", 0.8037, 0.7225, 0.6895], ["Lu", 0.1793, 0.8254, 0.9537], ["O", 0.569, 0.4976, 0.6343], ["O", 0.5324, 0.4487, 0.8677], ["O", 0.6074, 0.1208, 0.174], ["O", 0.02, 0.5015, 0.6986], ["Y", 0.6457, 0.7755, 0.0562], ["Lu", 0.7065, 0.9779, 0.2709], ["O", 0.8927, 0.0239, 0.5627], ["O", 0.7242, 0.2693, 0.5958], ["N", 0.0514, 0.862, 0.2502], ["O", 0.5319, 0.8989, 0.9482], ["O", 0.0846, 0.7471, 0.7687], ["Y", 0.461, 0.0212, 0.0638], ["O", 0.4584, 0.3556, 0.2355], ["Lu", 0.7773, 0.2479, 0.1729], ["Lu", 0.3379, 0.4333, 0.3439], ["O", 0.5066, 0.6926, 0.7692], ["N", 0.9988, 0.6661, 0.0014], ["O", 0.271, 0.5989, 0.2706], ["O", 0.8689, 0.107, 0.2914], ["N", 0.2589, 0.6598, 0.0008], ["O", 0.0696, 0.8083, 0.5102], ["O", 0.7046, 0.3246, 0.3335], ["O", 0.2707, 0.2625, 0.6587], ["O", 0.482, 0.2746, 0.4904], ["Lu", 0.4781, 0.8809, 0.7595], ["O", 0.0568, 0.5608, 0.4676], ["Lu", 0.6325, 0.4157, 0.4863], ["Lu", 0.6627, 0.7103, 0.3519], ["O", 0.7458, 0.6651, 0.9418], ["Lu", 0.1446, 0.7094, 0.364], ["N", 0.5621, 0.8414, 0.231], ["Lu", 0.6715, 0.5935, 0.7766], ["O", 0.1239, 0.0811, 0.379], ["O", 0.8123, 0.5073, 0.5189], ["O", 0.067, 0.4261, 0.9721], ["Y", 0.9567, 0.6586, 0.5926], ["O", 0.3543, 0.7982, 0.5941], ["O", 0.6941, 0.3871, 0.0651], ["Y", 0.2745, 0.1481, 0.5018], ["O", 0.4088, 0.0308, 0.6061], ["O", 0.9699, 0.2554, 0.6425], ["O", 0.5798, 0.7835, 0.5024], ["Y", 0.4163, 0.5883, 0.9136], ["O", 0.7795, 0.4269, 0.8356], ["O", 0.0265, 0.604, 0.2462], ["Lu", 0.3008, 0.1193, 0.7935], ["O", 0.1612, 0.0404, 0.6433], ["O", 0.3617, 0.1646, 0.9767], ["Lu", 0.9807, 0.949, 0.4031], ["O", 0.6364, 0.9744, 0.7033], ["O", 0.3209, 0.4925, 0.54], ["Y", 0.6018, 0.4832, 0.1889], ["O", 0.2857, 0.4824, 0.8041], ["O", 0.8026, 0.1793, 0.001], ["Y", 0.8996, 0.7748, 0.8602], ["O", 0.3034, 0.8307, 0.3362]]}, "run_times": ["r²SCAN and HSE06 on the channel's crystal in our DFT code (8 atoms): 8 s on 16 vCPUs (Intel Xeon).", "melt, quench and vibrations of the glass with PET-MAD, 6 runs (97 atoms): 1,610 to 1,893 s each on 4 vCPUs (AMD EPYC).", "r²SCAN relaxation of the glass in our DFT code, 6 runs (97 atoms): 231 to 639 s each on 16 vCPUs (AMD EPYC, Intel Xeon).", "levels of the glass in our DFT code, once with HSE06 and twice with dielectric-dependent PBE0, 6 runs (97 atoms): 412 to 849 s each on 16 vCPUs (AMD EPYC, Intel Xeon).", "melt and quench of the insulator on the channel with PET-MAD, 10 runs (272 atoms): 753 to 1,747 s each on 16 vCPUs (AMD EPYC, Intel Xeon).", "r²SCAN relaxation of the stack in our DFT code, 10 runs (368 atoms): 267 to 894 s each on 16 vCPUs (AMD EPYC, Intel Xeon)."]}